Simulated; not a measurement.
{"property": "charge levels of a point defect", "host": "zinc-blende ZnTe", "formula": "ZnTe", "space_group": "F-43m", "defect": "an interstitial H", "symbol": "H_i", "method": "The defects' values and the gaps are calculated by DFT, and not measured. The main ones are the hybrid HSE06's, with r²SCAN's beside them where those were obtained. The program is the DFT code, a plane-wave PAW code, at 420 eV, with one mean-value k-point in each supercell. In every functional the cell is held at r²SCAN's lattice, and the host's sites and the distances between them are r²SCAN's. At each charge r²SCAN relaxed many starts in the small cell (sites, bonds made or broken, spins and random moves), and the best of those in the main cell. HSE06 then relaxed the best few at the charges that might be stable, with further starts where a carrier might settle on one atom. Charged cells have Kumagai and Oba's correction (Phys. Rev. B 89, 195205), by our own code, with the static permittivity. Band edges are the perfect crystal's in the same functional, a hybrid's from a coarse mesh plus r²SCAN's change to a fine one, and they aren't shifted to the measured gap. As a check of the size, r²SCAN's lowest structures were relaxed again in the large cell. There is no spin–orbit coupling, dispersion term or vibrational energy. Each run's spin is collinear and fixed. Open shells with no net spin were tried only on dangling bonds in a covalent crystal, or where some moments had turned over by themselves. Holes on separate anions were mostly tried only with parallel spins, so their net spin is undecided.", "known_error": "Against 60 measured levels of pairs, most of them in Si and none a deep one in an oxide, this method's HSE06 missed by 0.09 eV on average and by at most 0.42, so close levels or spins may be in the wrong order, and 14 of the 60 came out metastable or at or beyond a band's edge. Against 18 measured binding energies HSE06 missed by 0.21 eV on average and by at most 0.74, nearly always binding too strongly. Other functionals' values weren't checked against measurements. Levels in wide-gap oxides and nitrides are probably less sure, since they move with the share of exact exchange. The large cell moved about 95% of r²SCAN's levels and bindings by 0.09 eV or less, though it tends to move a layered host's further. Searching 61 defects again, with three times the random moves, found a lower state in HSE06 for 5 of them, by 0.2 to 0.5 eV, and at 7 of 183 stable charges.", "definitions": "Each charge has the lowest sites, shape and spin that were found for it, so a level may join states on unlike sites. Levels are thermodynamic. Stable charges, structures and unlabelled values are HSE06's. A level at or just beyond an edge is of a localised state, and may lie inside the real gap, above all where HSE06's is too narrow. Another functional's values are for the same charges, from its own valence band, and may lie outside its own gap. They're left out where no such state was obtained in it, or its lowest isn't counted. A state isn't counted if a carrier has over 30% of its weight spread on the far half of the atoms, so shallow, hydrogen-like levels are missing, and such a donor or acceptor shows as charged across the gap. Nor is one in which the host breaks down at an extreme charge, by joining its anions with more holes than the parts bring or by further atoms leaving their sites, though most that have a milder charge's shape do count, as do most pairs with v_O at +2. Such states weren't searched in full. A state's energy is its cell's less the perfect cell's, with its electrons exchanged at the valence band's top and no reservoir for its atoms. Its nearest atoms are in Å from its middle. An atom's moment is the spin in its share of the cell, which can be a neighbour's dangling bond's. A small v is a vacancy.", "notes_with_values_in_HSE06_unless_they_name_another_method": [], "band_gap_eV": {"HSE06": 2.24, "r2SCAN": 1.79}, "stable_charges_in_HSE06": [1, -1], "charge_transition_levels": [{"transition": "(+1/-1)", "above_valence_band_eV": {"HSE06": 1.14, "r2SCAN": 0.82, "r2SCAN_in_the_large_cell": 0.82}, "below_conduction_band_in_HSE06_eV": 1.1}], "levels_of_metastable_charges_between": [{"transition": "(+1/0)", "above_valence_band_eV": {"HSE06": 1.6, "r2SCAN": 1.22, "r2SCAN_in_the_large_cell": 1.22}, "below_conduction_band_in_HSE06_eV": 0.64}, {"transition": "(0/-1)", "above_valence_band_eV": {"HSE06": 0.68, "r2SCAN": 0.42, "r2SCAN_in_the_large_cell": 0.42}, "below_conduction_band_in_HSE06_eV": 1.55}], "states": [{"method": "HSE06", "charge": 1, "stable_for_fermi_levels_eV": [0.0, 1.14], "net_spin_μB": 0, "structure": "One H lies between the sites, with 1 Te at 1.67 Å. Of the host's other atoms, these have drawn apart: Te–Zn from 2.65 to 3.72 Å.", "energy_eV": {"HSE06": -15.367}, "of_which_Kumagai_Oba_correction_eV": 0.109, "nearest_atoms": ["H 0.00 0.00 0.00", "Te -0.96 -0.96 0.98", "Zn 1.19 1.19 -1.17", "Te -0.76 2.37 -2.36", "Te 2.38 -0.77 -2.36", "Te 2.38 2.37 0.78", "Zn -2.37 -2.37 -0.87", "Zn -2.37 0.89 2.39", "Zn 0.89 -2.37 2.39"]}, {"method": "HSE06", "charge": 0, "stable_for_fermi_levels_eV": null, "net_spin_μB": 1, "structure": "One H lies between the sites, with 1 Zn at 1.65 Å and 1 Te at 1.98 Å. Of the host's other atoms, these have drawn apart: Te–Zn from 2.65 to 3.62 Å. Its largest moments, in μB, are 0.42 on Te, 0.23 on H and 0.10 on Zn.", "energy_eV": {"HSE06": -13.768}, "of_which_Kumagai_Oba_correction_eV": 0}, {"method": "HSE06", "charge": -1, "stable_for_fermi_levels_eV": [1.14, 2.24], "net_spin_μB": 0, "structure": "One H lies between the sites, with 2 Zn at 1.73 to 1.75 Å. Of the host's other atoms, these have drawn together: Zn–Zn from 4.32 to 2.91 Å.", "energy_eV": {"HSE06": -13.086}, "of_which_Kumagai_Oba_correction_eV": 0.1, "nearest_atoms": ["H 0.00 0.00 0.00", "Zn 1.03 0.94 1.03", "Zn -1.03 0.97 -1.03", "Zn -1.57 -1.68 1.59", "Zn 1.59 -1.68 -1.57", "Te -3.13 -0.17 0.07", "Te 0.07 -0.17 -3.13", "Te 0.01 -3.15 0.01", "Te -0.05 -0.17 3.15", "Te 3.15 -0.17 -0.05", "Te 0.02 3.16 0.02"], "next_state_found": {"method": "HSE06", "higher_by_eV": {"HSE06": 0.06}, "net_spin_μB": 0, "structure": "One Zn lies between the sites, with 1 H at 1.61 Å, 3 Te at 2.63 Å and 2 Zn at 3.38 to 3.39 Å. One H lies between the sites, with 1 Zn at 1.61 Å. A 4-fold site of Zn is empty, 1.15 Å from the Zn and 2.76 Å from the H. Those two atoms are 1.61 Å apart."}}], "search": {"charges_tried": [-3, -2, -1, 0, 1, 2, 3], "r2SCAN_relaxations_in_the_small_cell": 448, "r2SCAN_relaxations_in_the_main_cell": 28, "HSE06_relaxations": 8}, "host_crystal": {"lattice": "relaxed in r²SCAN", "primitive_cell_Å": ["3.0569 -3.0569 0.0000", "-3.0569 0.0000 -3.0569", "3.0569 3.0569 0.0000"], "atoms_Å": ["Zn 0.0000 0.0000 0.0000", "Te 1.5284 -1.5284 -1.5284"], "static_permittivity_in_r2SCAN_xx_yy_zz": [10.5, 10.5, 10.5], "supercells": {"small": {"atoms": 64, "nearest_image_Å": 12.2}, "main": {"atoms": 216, "nearest_image_Å": 18.3, "matrix": [[-3, -6, -3], [-3, 0, 3], [-3, 0, -3]], "k_point": [0.23, -0.23, -0.25]}, "large": {"atoms": 384, "nearest_image_Å": 24.5}}}, "run_times": ["search of many r²SCAN relaxations, four at a time, in the small cell, 7 runs (65 atoms): 1,913 to 5,040 s each on 16 vCPUs (AMD EPYC).", "r²SCAN relaxation, in the main cell, 29 runs: 6 to 21 s each on one H100.", "HSE06 band edges, in the primitive cell (2 atoms): 12 s on 32 vCPUs (AMD EPYC).", "r²SCAN band edges, in the primitive cell, 2 runs (2 atoms): 6 to 27 s each on 32 vCPUs (AMD EPYC).", "HSE06 relaxation, in the main cell, 9 runs: 19 to 59 s each on one H100.", "r²SCAN relaxation, in the large cell, 4 runs: 12 to 30 s each on one H100."]}